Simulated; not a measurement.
{"series": "Crystals of M(C8H11)2 (C8H11 is CC1(C)C=C[CH-]C=C1)", "what_changes": "the metal M, or the crystal's form", "about": "These values are gathered from the members' own records, and the series may have further members that aren't given here. A pair of members is compared in the methods that have both. The methods disagree on it if two put it in opposite orders, each by more than any stated margin, and it's otherwise too close to tell if one is within that margin. Signs are counted likewise. A percentage is null where the mean size is within the margin. Agreement between methods doesn't show that they're right.", "quantities": [{"quantity": "the static energy of sublimation, in kJ/mol", "methods_and_checks": ["Plane-wave PAW DFT in VASP 6.6.1, at 520 eV, without spin–orbit coupling. rev-vdW-DF2 relaxed the crystal, with its cell and in its starting symmetry unless a mode at Γ proved clearly unstable, and the free molecule. r²SCAN-D4, r²SCAN+rVV10 and, in all but the dearest crystals, PBE0-D4 are single points on those structures. The compound is taken to stay this crystal and to evaporate whole: melting, other crystal forms, the loss of a ligand and decomposition weren't calculated, so a value doesn't show that it can be sublimed. In a check against measurements, rev-vdW-DF2 met our marks for enthalpies and temperatures, but missed our mark for changes between like compounds. They're mostly halides, carbonyls, cyclopentadienyls and β-diketonates, with no amide or alkoxide. Some vibrations, single points and gases' shapes were redone after its first scores. On 69 measured crystals the enthalpy's mean error was 13% in rev-vdW-DF2, 13% in r²SCAN-D4, 19% in r²SCAN+rVV10 and 11% in PBE0-D4, with biases of +8%, +3%, +17% and +3%. Part of that is the measurements', as two of one compound differ by 13% on average, in the 39 that have several. In rev-vdW-DF2 the change between 92 like pairs was off by 14 kJ/mol (81% of its mean size), with the right sign in 40 of the 53 changes of 10 kJ/mol or more. On 29, the kelvins at which a measured pressure is reached were off by 8%, 12%, 8% and 12%, in that order of methods, and the pressures by a mean 1.0, 1.6, 1.0 and 1.7 powers of ten. For the 16 metal-organics, hypothetical packings included, log10 of the calculated pressure over the measured one averaged +1.2, +1.9, +0.1 and +2.4, and 9 M(acac)3's entropies of sublimation were 12 to 20% too high, which r²SCAN+rVV10's high enthalpies offset. Hypothetical packings were off by 24% in 25 enthalpies and 15% in 6 temperatures, in rev-vdW-DF2. The worst temperature, ZrBr4's, was off by -44%."], "members": [{"member": "V(C8H11)2 in P2_1/c, COD 8101983", "rev-vdW-DF2": 95.9, "r²SCAN-D4": 81.8, "r²SCAN+rVV10": 97.4, "PBE0-D4": 79.1}, {"member": "Cr(C8H11)2 in P2_12_12_1, COD 8102168", "rev-vdW-DF2": 95.3, "r²SCAN-D4": 82.9, "r²SCAN+rVV10": 97.6, "PBE0-D4": 80.7}], "agreement": {"margin": 2.0, "all methods": {"on_each_member's_sign": {"agree": 2, "disagree": 0}, "on_each_pair's_order": {"agree": 0, "disagree": 0, "too_close_to_tell": 1}}, "r²SCAN-D4 against rev-vdW-DF2": {"on_each_member's_sign": {"agree": 2, "disagree": 0}, "on_each_pair's_order": {"agree": 0, "disagree": 0, "too_close_to_tell": 1}, "mean_difference": -13.2, "mean_absolute_difference_as_percent_of_the_mean_size": 13.9, "mean_absolute_difference_in_changes_between_members_as_percent_of_their_mean_size": null}, "r²SCAN+rVV10 against rev-vdW-DF2": {"on_each_member's_sign": {"agree": 2, "disagree": 0}, "on_each_pair's_order": {"agree": 0, "disagree": 0, "too_close_to_tell": 1}, "mean_difference": 1.9, "mean_absolute_difference_as_percent_of_the_mean_size": 2.0, "mean_absolute_difference_in_changes_between_members_as_percent_of_their_mean_size": null}, "PBE0-D4 against rev-vdW-DF2": {"on_each_member's_sign": {"agree": 2, "disagree": 0}, "on_each_pair's_order": {"agree": 0, "disagree": 0, "too_close_to_tell": 1}, "mean_difference": -15.7, "mean_absolute_difference_as_percent_of_the_mean_size": 16.4, "mean_absolute_difference_in_changes_between_members_as_percent_of_their_mean_size": null}}}]}